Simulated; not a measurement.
{"formula": "MgFe4P12", "space_group": "Im-3", "property": "plasma frequency and Fermi velocity", "method": {"name": "r²SCAN", "program": "The DFT code and BoltzTraP2 26.3.1", "known_error": "In our tests on 28 metals, its plasma frequencies missed the measured ones by 13% in the median and were mostly too high, most of all in the magnets Fe and FeSn, at 1.7 and 2.6 times the measured."}, "notes": ["BoltzTraP2 interpolated the bands from 154 irreducible k-points. The sums over the Fermi surface are at 300 K, without spin–orbit coupling. The plasma frequency is Drude's, unscreened. All electrons are taken to have one mean free path λ, which isn't calculated. Correlations that make electrons heavier are left out.", "These are the figures of the magnetic order that is given, and can change much with that order.", "The remaining notes are on the crystal's structure and ground state.", "r²SCAN puts the magnetic metals Cr, Fe and Co too low in energy beside many of their compounds, so one that has been made can seem unstable, most of all where that element is among its competing phases.", "r²SCAN can give a metal moments that are too large, or that the real one lacks, and can choose the wrong order."], "caution": "The crystal's structure or ground state is in some doubt; see the notes after the results.", "structure": {"cell": {"a": 7.758}, "sites": [["Mg", "2a", 0, 0, 0], ["Fe", "8c", 0.25, 0.25, 0.25], ["P", "24g", 0, 0.147, 0.3516]], "relaxed_in": "r²SCAN", "starting_structure": "a calculated one from the Alexandria database"}, "values": {"plasma_frequency_eV": 1.55, "rms_fermi_velocity_1e5_m_per_s": 1.88, "resistivity_times_mean_free_path_1e-16_ohm_m2": 45.5, "spin_polarisation_of_current_percent": -4}, "ground_state": {"method": "r²SCAN", "program": "dft", "energy_above_hull_meV_per_atom": 99, "magnetic_order": "ferromagnetic"}, "notes_on_the_results": {"notes": ["The mean plasma frequency is 1.07 eV for the majority spin and 1.12 eV for the minority spin, which add in squares. In these sums the two spins have 0.04 and 0.32 states per eV and atom, with root-mean-square velocities of 3.98 and 1.44 × 10⁵ m/s. With one relaxation time, the current's spin polarisation is 4%, in favour of the minority spin.", "The remaining notes are on the crystal's structure and ground state.", "In its magnetic order, a distortion shifts atoms by up to 0.01 Å, which is averaged out in the structure that is given."]}, "run_times": {"this_property": ["r²SCAN single point with band energies, 3 runs (17 atoms, 8×8×8 k-mesh, spin-polarised): from 32 s (bands at 60 k-points) to 61 s (bands at 320 k-points) on 16 vCPUs (AMD EPYC), summing to 2.1 min.", "BoltzTraP2, band interpolation and Boltzmann transport, 2 runs (17 atoms, 12 bands): 3 s (154 irreducible k-points) and 4 s (60 irreducible k-points) on 4 vCPUs.", "Together these used 34 vCPU-minutes."]}}